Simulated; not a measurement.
{"formula": "Fr4NaCl5", "space_group": "R-3m", "property": "electric field gradients and quadrupole couplings", "method": {"name": "r²SCAN+rVV10", "program": "dft", "known_error": "In our tests on 74 crystals, 83 quadrupole couplings of various elements lay typically 10% from the measured ones, and within 25% four times in five, though small ones can be far off."}, "notes": ["The gradients are for atoms at rest. Vzz is the tensor's principal value of largest size. A coupling is the size of eQVzz/h, for the isotope's tabulated quadrupole moment Q (Stone, IAEA, INDC(NDS)-0833, 2021). A site's number counts its element's sites in the structure's order.", "We haven't compared a gradient at Fr1 and Fr2 with measurement, so the known error doesn't cover it.", "The values leave out spin–orbit coupling.", "The remaining notes are on the crystal's structure and ground state.", "Nearly all the compounds of Fr from which the hull is built are copies of like elements' compounds, so a missing competing phase is likelier than usual.", "The gap of a halide in r²SCAN+rVV10 is typically 25 to 35% too narrow, by our tests."], "values": {"sites": {"Fr1": {"Vzz_1e21_V_per_m2": -16.3, "asymmetry": 0.0}, "Fr2": {"Vzz_1e21_V_per_m2": -16.3, "asymmetry": 0.0}, "Na": {"Vzz_1e21_V_per_m2": 0.71, "asymmetry": 0.0, "isotope": "23Na", "quadrupole_coupling_size_MHz": 1.79, "highest_NQR_line_MHz": 0.894}, "Cl1": {"Vzz_1e21_V_per_m2": 0.67, "asymmetry": 0.0, "Vzz_axis": "along c", "isotope": "35Cl", "quadrupole_coupling_size_MHz": 1.32, "highest_NQR_line_MHz": 0.661}, "Cl2": {"Vzz_1e21_V_per_m2": 0.69, "asymmetry": 0.0, "Vzz_axis": "along c", "isotope": "35Cl", "quadrupole_coupling_size_MHz": 1.35, "highest_NQR_line_MHz": 0.677}, "Cl3": {"Vzz_1e21_V_per_m2": -1.53, "asymmetry": 0.0, "Vzz_axis": "along c", "isotope": "35Cl", "quadrupole_coupling_size_MHz": 3.03, "highest_NQR_line_MHz": 1.51}}}, "structure": {"cell": {"a": 4.667, "c": 61.477}, "sites": [["Fr", "6c", 0, 0, 0.2028], ["Fr", "6c", 0, 0, 0.3915], ["Na", "3a", 0, 0, 0], ["Cl", "3b", 0, 0, 0.5], ["Cl", "6c", 0, 0, 0.0943], ["Cl", "6c", 0, 0, 0.3114]], "relaxed_in": "r²SCAN+rVV10", "starting_structure": "a guess, made by putting other elements into another crystal's structure, with its cell estimated from like compounds, by learned potentials and a fit to DFT's volumes"}, "ground_state": {"method": "r²SCAN+rVV10", "program": "dft", "energy_above_hull_meV_per_atom": 83, "magnetic_order": "none"}, "notes_on_the_results": {"notes": ["By Löwdin's projections, Cl1's p orbital along the axis of Vzz holds 1.93 electrons, and the two across it 1.94 each on average; Cl2's p orbital along the axis of Vzz holds 1.93 electrons, and the two across it 1.94 each on average; Cl3's p orbital along the axis of Vzz holds 1.94 electrons, and the two across it 1.93 each on average. These counts move charge from anions to cations, so they compare only between sites with like neighbours, and to about 0.03 electron. In our tests an imbalance of under 0.2 electron followed the gradient poorly."]}, "run_times": {"this_property": ["r²SCAN+rVV10 single point with electric field gradients (10 atoms, 121 k-points): 48 s on 4 vCPUs (Intel Xeon).", "r²SCAN+rVV10 single point (10 atoms, 121 k-points): 60 s on 4 vCPUs (Intel Xeon).", "Together these used 7.2 vCPU-minutes."]}}